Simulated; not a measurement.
{"formula": "SrAgAu2Al2", "space_group": "P-3m1", "property": "Mössbauer parameters", "of": {"nucleus": "197Au"}, "method": {"name": "r²SCAN", "program": "dft", "known_error": "Those of linear gold(I) were 11 to 38% too small, and those of square-planar gold(III) up to 1.9 mm/s off, most of all where the measured one is near zero."}, "notes": ["Spin–orbit coupling is left out, which can move the gradients at and beside Au. In our tests it moved some heavy elements' by next to nothing, and Bi's in Bi₂Se₃ by over half.", "The line was fitted to shifts from −1.47 to +2.45 mm/s, so one outside that range may be further off."], "values": {"sites": {"Au": {"isomer_shift_mm_per_s": null, "quadrupole_splitting_mm_per_s": 0.58, "Vzz_1e21_V_per_m2": 5.42, "asymmetry": 0, "Vzz_axis": "along c (towards a neighbouring Al)"}}}, "structure": {"cell": {"a": 4.42, "c": 7.506}, "sites": [["Sr", "1a", 0, 0, 0], ["Ag", "1b", 0, 0, 0.5], ["Au", "2d", "1/3", "2/3", 0.2953], ["Al", "2d", "1/3", "2/3", 0.661]], "relaxed_in": "r²SCAN", "starting_structure": "a calculated one from the Alexandria database"}, "ground_state": {"method": "r²SCAN", "program": "dft", "energy_above_hull_meV_per_atom": 29, "magnetic_order": "none"}, "notes_on_the_results": {"notes": ["The parameters are for atoms at rest. Velocities are for the γ ray of 77.3 keV. The splitting has the sign of eQVzz, for the ground level's tabulated quadrupole moment Q of +547 mb (Stone, IAEA, INDC(NDS)-0833, 2021).", "At Au the isomer shift comes out as +5.63 mm/s.", "At Au, a coarser mesh of k-points changes the quadrupole splitting by 0.04 mm/s.", "By Löwdin's projections in the DFT code, Au's d orbitals hold 9.60 electrons, and dxy + dx²−y² − (dxz + dyz)/2 − dz² is −0.04, with z along the axis of Vzz. These counts move charge from anions to cations, so they compare only between sites with like neighbours, and to about 0.03 electron. A positive imbalance makes Vzz more positive, but uneven p orbitals, which aren't counted, often outweigh it.", "The isomer shift is against a source in Pt, from the density at the nucleus by a straight line that is fitted to the measured shifts of 12 sites. It misses those by nearly a fifth of their range, so the shift isn't given as a value."]}, "run_times": {"this_property": ["r²SCAN single point with electric field gradients (6 atoms, 3,600 k-points): 1.7 min on 4 vCPUs (Intel Xeon).", "r²SCAN single point with electric field gradients on a coarser k-mesh as a check (6 atoms, 1,944 k-points): 54 s on 4 vCPUs (Intel Xeon).", "r²SCAN single point (6 atoms, 847 k-points): 16 s on 4 vCPUs (AMD EPYC).", "Together these used 11 vCPU-minutes."]}}